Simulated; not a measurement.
{"material": "amorphous B₅₀N₅₀ at 2.735 g/cm³", "nominal_atomic_percent": {"B": 50.0, "N": 50.0}, "how_its_cells_were_made": "Learned potentials (NEPs) cooled 6 melts of about 100 atoms (starting temperature 5200 to 5500 K) at 12 to 180 K/ps, at the stated density. Of several coolings of each, the amorphous one of lowest energy was annealed by the learned potential PET-MAD. The amorphous ones were 3 from NEP89. VASP, in r²SCAN+rVV10 without spin, then relaxed each glass's atoms at 0 K. Springs hindered gas molecules from forming while it was hot. The density is an input. So fast a quench leaves far more dangling bonds than a real film has, and the composition may really crystallise or unmix.", "cell": "Number 3 of 3. One cell's values scatter about the glass's.", "atoms_in_the_cell": {"B": 50, "N": 50}, "structure": {"method": "A learned potential's quench, last relaxed in r²SCAN+rVV10 by our DFT code.", "cubic_cell_side_angstrom": 9.099, "positions_angstrom": {"B": [[5.68, 0.97, 8.87], [7.52, 2.84, 8.07], [2.2, 1.48, 5.37], [0.33, 0.39, 6.49], [3.31, 4.1, 8.15], [5.77, 7.98, 0.44], [3.78, 8.46, 8.53], [3.66, 3.35, 5.76], [7.99, 3.98, 5.99], [0.19, 5.18, 0.29], [2.12, 2.06, 7.34], [1.82, 7.85, 5.73], [5.81, 4.2, 7.03], [3.29, 2.05, 0.49], [0.75, 6.48, 3.49], [4.4, 1.1, 6.72], [1.09, 2.95, 8.83], [4.17, 3.47, 3.3], [7.65, 4.55, 1.69], [8.19, 1.22, 8.44], [6.22, 8.95, 5.6], [3.23, 6.13, 2.92], [4.86, 4.0, 1.0], [0.3, 3.01, 1.9], [7.56, 0.75, 3.84], [0.65, 7.35, 1.02], [6.5, 6.72, 6.6], [0.12, 6.03, 6.13], [1.75, 0.1, 9.02], [4.51, 0.47, 2.04], [5.22, 7.56, 3.07], [6.58, 5.85, 8.92], [0.35, 0.64, 1.96], [7.41, 3.1, 3.55], [3.95, 6.11, 0.47], [4.3, 5.53, 7.07], [7.81, 5.36, 4.04], [2.43, 1.96, 2.75], [5.6, 2.1, 4.8], [4.24, 7.4, 5.74], [6.93, 9.05, 1.98], [2.34, 4.36, 1.77], [2.0, 6.68, 8.01], [7.92, 7.87, 7.86], [7.66, 6.86, 2.45], [3.38, 0.01, 4.16], [5.56, 5.32, 2.4], [2.53, 5.67, 5.33], [8.4, 7.79, 5.27], [1.41, 4.08, 6.49]], "N": [[7.01, 3.44, 6.87], [4.41, 7.55, 0.31], [8.57, 0.06, 7.69], [1.1, 1.56, 6.33], [7.12, 5.53, 2.7], [0.83, 6.43, 9.0], [1.95, 3.54, 7.74], [2.96, 5.68, 1.59], [8.08, 3.35, 2.27], [5.64, 7.71, 6.05], [2.39, 4.16, 5.49], [4.4, 3.96, 6.98], [7.43, 8.86, 4.85], [0.58, 8.52, 5.46], [1.01, 1.86, 2.27], [3.3, 5.68, 8.25], [3.18, 8.33, 5.37], [2.12, 6.24, 3.87], [7.64, 4.11, 4.58], [5.91, 5.64, 7.38], [2.78, 3.47, 2.81], [5.46, 1.05, 5.78], [3.52, 1.36, 1.71], [3.9, 6.07, 5.8], [6.75, 1.92, 3.94], [7.97, 7.01, 6.62], [5.2, 3.85, 2.36], [2.56, 1.15, 4.03], [8.12, 0.51, 2.46], [2.41, 8.21, 8.17], [2.09, 1.58, 8.8], [5.39, 5.4, 0.73], [3.87, 3.33, 0.21], [6.59, 7.78, 2.55], [0.94, 8.77, 1.01], [6.93, 7.41, 8.88], [5.77, 0.29, 1.1], [6.83, 1.71, 8.64], [8.85, 2.49, 8.49], [4.59, 3.1, 4.62], [8.77, 6.36, 4.58], [4.56, 0.56, 8.09], [7.83, 5.02, 0.33], [1.56, 6.52, 6.39], [0.03, 6.86, 2.28], [4.45, 8.78, 3.23], [1.02, 3.99, 0.97], [3.26, 1.91, 6.38], [0.07, 4.61, 6.49], [4.7, 6.28, 3.16]]}}, "density": {"method": "It's an input.", "g_per_cm3": 2.73}, "pressure": {"method": "The static pressure at that density, in r²SCAN+rVV10 by our DFT code.", "known_error": "It was within 1.5 GPa of VASP's in 19 films. It depends on the quench, and isn't a prediction of a deposited film's stress.", "gpa": 6.7}, "thermal_conductivity": {"method": "Calculated by the harmonic theory of Allen and Feldman, in r²SCAN+rVV10 without spin, by our plane-wave PAW DFT code. That relaxed the cell's atoms again at its volume, to 0.003 eV/Å, and found its force constants by perturbation theory, at 500 eV and the k-point (¼, ¼, ¼). They were interpolated to 4×4×4 wavevectors, with the long-ranged forces of the Born charges. A mode's diffusivity sums its couplings to the others by the heat flux, and we gave that sum's delta function a Gaussian's standard deviation of 2.5 meV, which is four spacings of the lower half of the modes. The modes have Bose–Einstein statistics, and the structure is frozen at every temperature. Anharmonicity, the long free paths of sound waves, any electrons' heat and a film's interfaces are left out.", "known_error": "It failed its check, and can read far too low. For 17 films of silicon nitride, silicon and carbon at room temperature, it gave a median 0.7 of the measured value, and 0.4 to 1.0 for eight in ten. It told them apart no better than one constant does. Hydrogenated silicon came out at a third of the measured value, and a bulk diamond-like carbon at under a tenth. Three carbon films read 0.8 to 1.5 at room temperature, and 0.4 to 0.9 at 100 K.", "cautions": ["Some of these results are doubtful; see the notes after them."], "at_300_k_w_per_m_k": 1.9, "along_x_y_and_z_at_300_k_w_per_m_k": [2.14, 1.84, 1.71], "by_temperature_w_per_m_k": {"100 K": 0.439, "150 K": 0.823, "200 K": 1.22, "250 K": 1.58, "300 K": 1.9, "400 K": 2.38, "500 K": 2.71, "600 K": 2.94}, "notes_on_the_results": {"cautions": ["In this cell, halving or doubling the Gaussian changes the value at 100 K by 28%."]}}, "dielectric_response": {"method": "Perturbation theory in r²SCAN+rVV10 by our DFT code, on a shifted 2×2×2 mesh, with the ions' part from the harmonic modes at Γ. One soft mode can dominate that part in a cell.", "known_error": "These weren't checked against measurements, and defect levels in a quenched cell's gap can inflate them. In 16 cells the electronic constant was a median 7% above that of a method in VASP, and the static one 11%.", "electronic_dielectric_constant": 4.51, "static_dielectric_constant": 7.4, "mean_born_charges_e": {"B": 2.2, "N": -2.2}}, "notes_on_the_results": {"remarks": ["3 of the 6 melts ended with crystallites or stacked layers, and are left out."]}, "run_times": ["r²SCAN+rVV10 relaxation, perturbation theory with a field and Allen–Feldman sums in our DFT code (100 atoms): 353 s on 16 vCPUs (AMD EPYC)."]}